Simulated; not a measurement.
{"formula": "V4AuC2S", "space_group": "P-6m2", "property": "magnetic ground state among collinear orders", "method": {"name": "r²SCAN", "program": "dft", "known_error": "On metals of V to Ni other than oxides and halides in our tests, it told rightly whether a magnet has a net moment or is an antiferromagnet in 82 of 96, made strong magnets' net moments 14% too large on average, and gave moments to 13 of 22 that have no magnetic order. Its competing phases and elements may have used any of our builds. Put on one zero, their energies agreed within 0.13 meV per atom in nine of ten, but about one magnetic run in fifty ended in another state."}, "notes": ["The values leave out spin–orbit coupling."], "values": {"magnetic_order": "none", "kind_of_order_is_decided_in_this_method": true, "net_moment_μB_per_formula_unit": 0.0}, "structure": {"cell": {"a": 3.043, "c": 11.78}, "sites": [["V", "2g", 0, 0, 0.3611], ["V", "2h", "1/3", "2/3", 0.1862], ["Au", "1a", 0, 0, 0], ["C", "2i", "2/3", "1/3", 0.2678], ["S", "1d", "1/3", "2/3", 0.5]], "relaxed_in": "r²SCAN", "starting_structure": "a calculated one from the Open Quantum Materials Database"}, "ground_state": {"method": "r²SCAN", "program": "dft", "energy_above_hull_meV_per_atom": 87}, "notes_on_the_results": {"notes": ["No lower state came from starting with parallel or opposed spins. The first, coarse run had moments, which died in the relaxation."]}}